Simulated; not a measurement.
{"formula": "BiAl2Se4", "space_group": "P4/nnc", "property": "point defect", "of": {"defect": "Cl on Se's site"}, "method": {"name": "r²SCAN+rVV10 supercell at one k-point, searched from several starting structures in PBEsol, corrected for its size, and set against HSE06's band edges", "program": "VASP 6.6.1, with our DFT code for the band edges and the permittivity, and pydefect 0.10.1 for the correction", "known_error": "Twenty donors' levels were 0.15 eV from measured ones on average, but the seven deeper than 0.1 eV were 0.4 off and the worst 1.4; formation energies were 0.5 eV off for Schottky and Frenkel pairs, nearly all in halides, and a like calculation of neutral oxygen vacancies was 0.8 eV off."}, "notes": ["Charges from +1 to −1 were calculated, in a supercell of 56 atoms whose images lie 11.0 Å apart. There, at one mean-value k-point, away from Γ, VASP relaxed ten defect structures with PBEsol, and then, with r²SCAN+rVV10, the best at each charge that the defect held. A relaxation stops, often at its first step in the second functional, once it is predicted to gain under 4 meV more in the first or 8 meV in the second, and that gain is counted. One that runs out of steps may have up to 50 meV left. The size correction (after Kumagai and Oba) uses a static permittivity of 8.7 to 17.3 by axis.", "The remaining notes are on the crystal's structure and ground state.", "Without spin–orbit coupling, the gap in r²SCAN+rVV10 of a compound of Pb, Bi or Po can be far wider than the real one, as it is in PbTe and Bi₂Te₃.", "With spin–orbit coupling a gap in r²SCAN+rVV10 is usually too narrow, so it needn't be nearer the real one than the gap without."], "caution": "Some of these results are doubtful; see the notes after them.", "structure": {"origin_choice": 2, "cell": {"a": 7.793, "c": 12.445}, "sites": [["Bi", "4e", 0.25, 0.25, 0.1235], ["Al", "4c", 0.25, 0.75, 0.75], ["Al", "4d", 0.25, 0.75, 0], ["Se", "16k", 0.0785, 0.5893, 0.1253]], "relaxed_in": "r²SCAN+rVV10", "starting_structure": "a calculated one from the Materials Project"}, "values": {"host_band_gap_eV": 3.02, "stable_charges": [1, 0, -1], "transition_levels": [{"charges": "+1/0", "above_valence_band_eV": 2.1, "below_conduction_band_eV": 0.92, "kind": "electron localised at the defect"}, {"charges": "0/-1", "above_valence_band_eV": null, "below_conduction_band_eV": null}], "formation_energy_with_fermi_level_at_valence_band_top_eV": {"+1": -0.8, "0": 1.29, "-1": 3.55}, "formation_energy_with_fermi_level_in_mid_gap_eV": 0.71, "growth_for_these_energies": {"favours_the_defect": "most", "chemical_potentials_from_elements_at_0_K_eV": {"Cl": -2.15, "Se": -1.0}, "in_equilibrium_with": ["elemental Bi", "solid Al₂Se₃ (structure by analogy)", "solid AlCl₃ from the Materials Project"]}, "unpaired_electrons": {"+1": 0, "0": 1, "-1": 0}, "capture_of_a_carrier": {"charge_before": 0, "captures": "hole", "zero_phonon_line_eV": 2.1, "relaxation_energy_eV": 0.72, "mean_phonon_energy_meV": 21, "huang_rhys_factor": 34.9, "classical_barrier_to_nonradiative_capture_eV": 0.66, "emission_peak_if_radiative_eV": 1.38, "emission_width_at_300_K_eV": 0.47}}, "ground_state": {"method": "r²SCAN+rVV10", "program": "our DFT code", "energy_above_hull_meV_per_atom": 0, "magnetic_order": "none"}, "notes_on_the_results": {"notes": ["Aligned by the mean electrostatic potential, HSE06's valence-band top lies 0.23 eV below r²SCAN+rVV10's, and its conduction-band bottom 0.13 eV above r²SCAN+rVV10's, whose gap is 2.66 eV with the supercell's settings. These values leave out spin–orbit coupling, which narrows the ground state's gap by 0.87 eV. Unless it is said below, a deep level stays put while those edges move, so its depth changes by that edge's shift.", "At the level (+1/0) the electron is localised on a single Bi (one with 1 Bi and 3 Se neighbours). Its energy is taken from the orbital that it fills, in the distorted cell with that orbital empty, since r²SCAN would spread it out, and moves with the conduction-band bottom from r²SCAN to HSE06. The level (0/−1) isn't settled, since if the localised electron comes out too deep, it comes out too near the conduction band. The crossing (+1/−1) doesn't depend on that, and lies 2.18 eV above the valence-band top.", "At a charge of +1, it has 2 Al at 2.33 Å, where Se had 2 Al at 2.40 Å, and lies 0.3 Å off the site. At a charge of −1, it has 1 Al at 2.20 Å, where Se had 2 Al at 2.40 Å (of which 1 Al is now 3.05 Å away), and lies 1.0 Å off the site, and one Bi atom has moved 0.9 Å towards the defect's site. At a charge of 0 the defect has the localised electron. 64% of its orbital is on one Bi, with 19% on one Se nearby. The Bi's 3 bonds to Se, of 2.76 to 2.96 Å, change by between −0.01 and +0.46 Å, and its bond to Bi, of 3.15 Å, shortens by 0.09 Å. The Bi moves 0.22 Å relative to those neighbours.", "At a charge of 0 the defect can capture a hole from the valence-band top, which frees 2.10 eV. The atoms then move, by 4.8 amu^½ Å in mass-weighted distance, and give 0.72 eV to phonons, so the emission peaks at 1.38 eV. Of that relaxation, 0.13 eV is the correction for the cell's size, mostly for the ions' polarisation beyond it. The motion and its forces are only those within the cell. By the forces that set off that motion, the phonons' mean energy is 21 meV, and so the Huang–Rhys factor is 35. That makes the band 0.29 eV wide at half its height in the cold, and 0.47 eV at 300 K. The two states' parabolas cross 0.66 eV up, which is the classical barrier to capture without light. Any error in HSE06's gap passes into these energies. Stiff modes rule the phonons' mean energy, so the Huang–Rhys factor is a lower bound. The hole is taken from its band's edge, though by this method it first traps itself in this crystal, by perhaps 0.26 eV, which would lower the zero-phonon line by as much. In our tests in GaN, this method's emission peaks were 0.15 to 0.9 eV too low.", "By this method an electron also traps itself in the perfect crystal, by 0.25 eV, so no more than the rest of its depth binds it to the defect.", "These numbers aren't settled, and are only for information. Counted from the valence-band top, the runs put the level (0/−1) at 2.25 eV.", "Cl₂ is taken as no richer than at 1000 K and 1 bar, and all else is at 0 K. With the Fermi level less than 0.80 eV above the valence-band top its energy is below zero, so it would form until it had pushed the Fermi level back.", "The charge 0 is stable by only 0.08 eV, which is within this method's error, so it may not be stable at all. Only the nearest neighbours are listed, so longer bonds may be left out. In such a compound of Bi, HSE06's gap may be too wide as well as too narrow, and the levels' depths err with it. The edges' error also passes into the formation energies of charged states, and of those with a shallow or localised carrier.", "The remaining notes are on the crystal's structure and ground state.", "The ground state's band edges weren't searched for again with spin–orbit coupling, so its gap with that may be too wide."]}, "run_times": {"this_property": ["Our DFT code, r²SCAN single point (28 atoms, 18 k-points): 23 s on 4 vCPUs (AMD EPYC).", "Our DFT code, r²SCAN single point (28 atoms, 75 k-points): 14 s on 16 vCPUs (AMD EPYC).", "Our DFT code, r²SCAN single point with band energies, 6 runs (28 atoms, 18 k-points): from 11 s (bands at 8 k-points) to 19 s (bands at 30 k-points) on 16 vCPUs (AMD EPYC), summing to 1.7 min.", "Our DFT code, r²SCAN single point with band energies (28 atoms, 32 k-points, bands at 4 k-points): 33 s on 4 vCPUs (AMD EPYC).", "Our DFT code, HSE06 single point with band energies (28 atoms, 18 k-points, bands at 5 k-points): 3.6 min on 32 vCPUs (AMD EPYC).", "Our DFT code, r²SCAN DFPT Γ-point phonons, permittivity and Born charges with their ground state (28 atoms, 36 k-points, further k-points of its own for the field's response): 2.7 min on 16 vCPUs (AMD EPYC).", "pydefect, finite-size charge corrections, 23 runs: 2 to 4 s each on 4 vCPUs, summing to 63 s.", "Its runs, timed or not, include those on the perfect crystal, and any on an element, but not those behind its hull of competing phases."]}}